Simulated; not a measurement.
{"formula": "LiIn2GeBr5", "space_group": "Cmc2_1", "property": "relaxed structure and formation energy", "method": {"name": "r²SCAN+rVV10", "program": "dft"}, "notes": ["A learned potential took the relaxation's first steps, and DFT finished it. No distortion of lower symmetry was looked for, except any that an order of spins or orbitals brings, so the crystal may be unstable against one.", "The hull is built from a list of measured and predicted phases of these elements, in the same method. Most of those were relaxed by a learned potential and then loosely by DFT, which in a few left the potential's cell as it was.", "A label such as In1 counts that element's sites, in the structure's order.", "The formation energy is relative to bcc Li, fcc In, diamond Ge and solid Br₂.", "Our list of phases has no other structure of this formula, so none was compared.", "The gap of a halide in r²SCAN+rVV10 is typically 25 to 35% too narrow, by our tests."], "structure": {"cell": {"a": 4.17, "b": 18.713, "c": 13.57}, "sites": [["Li", "4a", 0, 0.0573, 0], ["In", "4a", 0, 0.369, 0.145], ["In", "4a", 0, 0.4051, 0.7681], ["Ge", "4a", 0, 0.2881, 0.4301], ["Br", "4a", 0, 0.0058, 0.661], ["Br", "4a", 0, 0.1502, 0.4527], ["Br", "4a", 0, 0.1875, 0.0714], ["Br", "4a", 0, 0.2185, 0.7919], ["Br", "4a", 0, 0.4547, 0.4009]], "relaxed_in": "r²SCAN+rVV10", "before_relaxation": {"source": "a calculated one from the Alexandria database", "space_group": "Cmc2_1", "cell": {"a": 4.227, "b": 19.015, "c": 14.282}, "sites": [["Li", "4a", 0, 0.0584, 0], ["In", "4a", 0, 0.3671, 0.1338], ["In", "4a", 0, 0.4118, 0.7752], ["Ge", "4a", 0, 0.2888, 0.4176], ["Br", "4a", 0, 0.0045, 0.6555], ["Br", "4a", 0, 0.1498, 0.4471], ["Br", "4a", 0, 0.1897, 0.0513], ["Br", "4a", 0, 0.2202, 0.7831], ["Br", "4a", 0, 0.4503, 0.4022]]}}, "values": {"formation_energy_eV_per_atom": -0.882, "energy_above_hull_meV_per_atom": 117, "cohesive_energy_eV_per_atom": 2.92, "band_gap_eV": 1.8, "gap_is_direct": false, "least_direct_gap_eV": 1.9, "density_g_per_cm3": 4.45, "volume_Å3_per_atom": 29.41, "magnetic_order": "none", "dimensions_of_bonding": 3, "is_polar": true, "nearest_neighbours_Å": {"Li–Br": 2.48, "Ge–Br": 2.6, "In–Br": 3.14}, "neighbours": {"Li": "4 Br (1 at 2.48, 2 at 2.49 and 1 at 2.62 Å) [LiBr₄ tetrahedron, angles 97 to 116°]", "In1": "7 Br at 3.14 to 3.54 Å [1 more Br at 3.83 Å]", "In2": "6 Br at 3.16 to 3.51 Å [2 more Br at 3.81 Å]", "Ge": "6 Br at 2.60 to 3.14 Å [GeBr₆ octahedron, uneven bonds, angles 85 to 96°]", "Br1": "1 Li at 2.48 Å and 4 In (2 at 3.14 and 2 at 3.16 Å)", "Br2": "1 Ge at 2.60 Å and 4 In (2 at 3.36 and 2 at 3.42 Å)", "Br3": "1 Li at 2.62 Å, 2 Ge at 2.87 Å and 1 In at 3.54 Å", "Br4": "2 Ge at 2.81 Å (96° apart) and 3 In (2 at 3.32 and 1 at 3.51 Å)", "Br5": "2 Li at 2.49 Å (114° apart), 1 Ge at 3.14 Å and 1 In at 3.18 Å"}, "shortest_distances_of_other_pairs_Å": {"Li–Ge": 3.69}, "lowest_mixture_of_other_formulas": [{"formula": "InBr3", "space_group": "C2/m", "share_of_atoms": 0.37, "formation_energy_eV_per_atom": -1.007, "structure_is_from": "the Materials Project"}, {"formula": "In7Br9", "space_group": "Pa-3", "share_of_atoms": 0.296, "formation_energy_eV_per_atom": -0.812, "structure_is_from": "the Materials Project"}, {"formula": "LiBr", "space_group": "Fm-3m", "share_of_atoms": 0.222, "formation_energy_eV_per_atom": -1.736, "structure_is_from": "the Materials Project"}, {"formula": "Ge", "share_of_atoms": 0.111}], "energy_above_that_mixture_meV_per_atom": 117}, "notes_on_the_results": {"notes": ["Through its 4 Br, Li shares edges with 2 Ge, and corners with 2 Li (Li–Br–Li 114°) and 7 In. Through its 7 Br, In1 shares faces with 2 In, edges with 2 In and 3 Ge, and corners with 3 Li, 6 In and 2 Ge. Through its 6 Br, In2 shares edges with 4 In and 2 Ge, and corners with 4 Li, 6 In (In–Br–In 116 to 156°) and 1 Ge. Through its 6 Br, Ge shares edges with 2 Li, 5 In and 2 Ge, and corners with 3 In.", "No moments survive from a start with parallel spins.", "The band gap is indirect, from the zone-boundary point k = (0, 1, 0) to Γ. The least direct gap lies at Γ. Here k is in the reciprocal axes of the conventional cell."], "on_the_method": {"known_error": "On compounds with a large volume per atom in our tests, it missed measured formation enthalpies by 0.06 eV per atom and volumes by 1.7% on average. Its competing phases and elements may have used any of our builds. Put on one zero, their energies agreed within 0.13 meV per atom in nine of ten, but about one magnetic run in fifty ended in another state."}}, "run_times": {"relaxation_and_ground_state": ["The learned potential PET-MAD, first guess at the structure, which DFT may not use (18 atoms): 8 s on 4 vCPUs (Intel Xeon).", "r²SCAN+rVV10 single point (18 atoms, 20 k-points, spin-polarised): 44 s on 4 vCPUs (Intel Xeon).", "r²SCAN+rVV10 relaxation, 2 runs (18 atoms): 13 s (80 k-points, 2 steps) and 21 s (20 k-points, 10 steps) on 16 vCPUs (Intel Xeon).", "r²SCAN+rVV10 single point with band energies (18 atoms, 20 k-points, bands at 54 k-points): 18 s on 16 vCPUs (Intel Xeon).", "r²SCAN+rVV10 single point with band energies (18 atoms, 20 k-points, bands at 10 k-points): 37 s on 4 vCPUs (Intel Xeon).", "Together these used 20 vCPU-minutes."]}}